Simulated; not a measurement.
{"formula": "Rb2B12H12", "space_group": "Fm-3", "property": "band gap under pressure", "method": {"name": "r²SCAN, from cells of slightly less and more volume with the shape and atoms relaxed, at 0 K", "program": "dft", "known_error": "In our tests of r²SCAN on nine mostly stiff crystals without moments, the gap's dE/d ln V was on average 1.0 eV from the measured one and its dE/dP 7 meV per GPa, though a soft crystal's error per GPa can be many times that."}, "notes": ["The remaining notes are on the crystal's structure and ground state.", "The gap in r²SCAN is typically 20 to 30% too narrow, by our tests."], "values": {"gap_slope_with_pressure_meV_per_GPa": 147, "gap_slope_with_log_volume_eV": -1.77, "least_direct_gap_slope_with_log_volume_eV": -2.38, "hydrostatic_bulk_modulus_GPa": 12.1}, "structure": {"cell": {"a": 10.843}, "sites": [["Rb", "8c", 0.25, 0.25, 0.25], ["B", "48h", 0, 0.0816, 0.1326], ["H", "48h", 0, 0.1384, 0.2273]], "relaxed_in": "r²SCAN", "starting_structure": "a measured one from the Crystallography Open Database"}, "ground_state": {"method": "r²SCAN", "program": "dft", "energy_above_hull_meV_per_atom": 0, "band_gap_eV": 6.02, "magnetic_order": "none"}, "notes_on_the_results": {"notes": ["With 2% less and more volume (steps of 0.02 in ln V), and the shape and atoms relaxed, the pressure changes by +0.25 and −0.23 GPa, which is a bulk modulus of 12.1 GPa.", "The r²SCAN gap changes by +34 meV when squeezed and by −37 meV when stretched, so dE/d ln V is −1.77 eV and dE/dP is 147.0 meV per GPa.", "The least direct gap changes by +47 meV when squeezed and by −48 meV when stretched, so its dE/d ln V is −2.38 eV and its dE/dP is 196.9 meV per GPa."]}, "run_times": {"this_property": ["r²SCAN relaxation in a fixed cell, 3 runs (26 atoms, 5×5×5 k-mesh): from 6 s (1 step) to 7 s (4 steps) on 16 vCPUs (AMD EPYC), summing to 20 s.", "r²SCAN single point with band energies, 3 runs (26 atoms, 3×3×3 k-mesh, bands at 10 k-points): 7 to 9 s each on 4 vCPUs (AMD EPYC), summing to 24 s.", "Together these used 6.9 vCPU-minutes."]}}